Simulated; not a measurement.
{"material": "amorphous C₅₀N₂₅Si₂₅ at 3.194 g/cm³", "family": "covalent amorphous films", "design": {"base": "C", "second": "N", "second_percent": 25, "third": "Si", "third_percent": 25, "fourth": null, "fourth_percent": 0, "packing": 103}, "nominal_atomic_percent": {"C": 50.0, "N": 25.0, "Si": 25.0}, "method": "One cell of this glass, which learned potentials quenched from the melt and DFT then relaxed. One cell's values scatter about the glass's. Springs hindered gas molecules from forming while it was hot, and where there is Si they also hinder any O from bonding to C or H. The density is an input. So fast a quench leaves far more dangling bonds than a real film has, and the composition may really crystallise or unmix. VASP then calculated the cells in r²SCAN+rVV10 at one k-point, without spin. A cell counts as relaxed if no force is over 0.15 eV/Å. A learned potential proposes how the ions follow a strain or a field, and directions in which it slides are pinned. That can leave one cell's modulus a fifth too high. The moduli are Voigt's averages, an upper bound. Neighbours are counted within 0.4 Å of the sum of their covalent radii but not across four-membered rings, and their means are over the atoms other than hydrogen. The mean bond length averages each kind of bond's median, and leaves out bonds to hydrogen. The formation energy is from the elements' crystals and molecules, whose runs had their own cutoff and k-meshes, with no correction. The electrons' responses are plain r²SCAN's. The spectrum is of independent electrons on a finer mesh, with the empty bands raised by HSE06's shift. The index is at 633 nm, from ε∞ in a finite field, with that spectrum's dispersion. A defect's absorption can pull a cell's index below √ε∞.", "check_against_measurements": {"summary": "Against measurements on deposited films, at their measured densities, this method's mean error, and its root-mean-square error in a change, were: Young's modulus 15% high and 31% (9 cases, and 4 with no value); index 31% high and 76% (10 cases, and 7 with no value); dielectric constant κ 4% low and 23% (13 cases, and 1 with no value). Over amorphous materials of all sorts, they were 1% high and 2% for 50 bond lengths, and 1% high and 13% for 53 coordination numbers. The index did no better than predicting no change. No formation energy or thermal conductivity was compared.", "properties": {"Young's modulus": {"bar": "missed, with an error in a change of 31%, against a bar of 22% and 143% for predicting no change", "least_change_taken_as_resolved": "37%"}, "dielectric constant κ": {"bar": "missed, with an error in a change of 23%, against a bar of 15% and 40% for predicting no change", "least_change_taken_as_resolved": "27%"}, "mean bond length": {"bar": "missed, with an error in a change of 2.7% among films, against a bar of 2% and 22% for predicting no change", "least_change_taken_as_resolved": "4%"}, "mean coordination number": {"bar": "missed, with an error in a change of 13% (15% among films), against a bar of 10% and 69% for predicting no change", "least_change_taken_as_resolved": "17%"}}, "failed": {"refractive index": "an error in a change of 76%, against a bar of 3.5% and 18% for predicting no change"}}, "caution": "Some of these results are doubtful; see the notes after them.", "atoms_in_the_cell": {"C": 48, "N": 24, "Si": 24}, "density_g_per_cm3": 3.194, "youngs_modulus_gpa": 346.912, "mean_coordination": 3.417, "mean_bond_length_angstrom": 1.625, "formation_energy_ev_per_atom": -0.103, "pressure_gpa": 18.029, "bulk_modulus_gpa": 261.424, "shear_modulus_gpa": 135.636, "failures": [], "structure_from_the_learned_potential": {"cubic_cell_side_angstrom": 9.379, "positions_angstrom": {"C": [[1.192, 1.169, 8.642], [5.443, 5.051, 5.021], [0.303, 8.287, 7.335], [2.87, 2.905, 8.705], [8.995, 1.614, 6.047], [5.479, 9.066, 8.552], [1.585, 2.452, 9.036], [5.216, 0.237, 7.326], [7.415, 0.971, 7.612], [5.827, 2.218, 6.226], [7.17, 0.807, 0.539], [3.772, 8.304, 5.981], [9.052, 2.002, 4.674], [0.031, 0.514, 9.102], [7.767, 4.339, 4.23], [7.598, 5.506, 0.585], [3.151, 1.096, 7.238], [7.629, 4.676, 1.692], [5.649, 3.709, 8.206], [7.818, 3.267, 1.553], [7.79, 7.943, 8.796], [4.055, 0.284, 6.443], [6.709, 2.985, 5.501], [2.011, 0.514, 7.727], [7.819, 2.8, 4.45], [6.237, 1.442, 1.284], [0.527, 3.354, 0.232], [6.997, 3.626, 8.31], [7.712, 6.993, 0.707], [1.591, 8.727, 7.097], [6.59, 6.196, 3.262], [8.732, 2.733, 6.902], [6.926, 2.328, 2.22], [6.214, 1.038, 6.845], [7.054, 2.003, 3.516], [3.623, 2.295, 7.706], [8.514, 1.26, 0.492], [7.7, 4.961, 8.616], [8.403, 0.502, 6.609], [2.406, 7.895, 6.222], [6.909, 9.281, 8.798], [5.534, 6.295, 4.282], [4.861, 2.973, 7.161], [7.354, 5.092, 3.038], [6.545, 4.299, 5.078], [8.745, 2.621, 0.783], [7.771, 2.474, 7.831], [9.089, 8.637, 8.547]], "N": [[3.605, 3.016, 4.757], [4.705, 0.696, 3.512], [8.054, 6.502, 6.061], [3.337, 5.312, 6.769], [1.634, 3.219, 2.874], [2.193, 0.895, 4.538], [1.092, 5.668, 5.107], [0.508, 5.673, 2.436], [1.359, 7.672, 0.818], [3.383, 0.225, 1.118], [6.581, 8.687, 5.252], [4.136, 3.057, 1.902], [3.212, 5.363, 3.398], [2.538, 5.095, 0.904], [7.226, 8.86, 2.74], [0.067, 8.421, 4.535], [4.972, 4.742, 8.94], [2.463, 7.728, 3.314], [3.508, 7.165, 8.759], [5.72, 6.697, 7.15], [4.879, 7.483, 1.74], [9.279, 3.976, 6.676], [1.111, 5.928, 8.045], [0.769, 0.51, 2.412]], "Si": [[5.413, 7.535, 5.67], [8.883, 5.147, 5.446], [8.905, 8.784, 2.965], [4.299, 8.332, 0.336], [3.255, 3.664, 3.25], [6.569, 7.469, 2.036], [1.181, 4.305, 1.647], [4.419, 6.012, 7.919], [6.36, 0.354, 3.907], [1.754, 8.657, 4.681], [2.011, 8.885, 1.824], [1.916, 6.15, 6.513], [7.328, 6.477, 7.588], [2.111, 6.449, 9.339], [4.153, 4.149, 5.883], [8.364, 8.222, 5.844], [1.679, 6.074, 3.596], [9.332, 7.096, 1.644], [4.079, 6.817, 3.13], [3.815, 1.304, 4.848], [4.517, 1.343, 1.888], [0.094, 4.592, 8.253], [3.74, 3.98, 0.472], [1.049, 1.769, 3.583]]}}, "structure_relaxed_by_dft": {"cubic_cell_side_angstrom": 9.379, "positions_angstrom": {"C": [[1.186, 1.174, 8.675], [5.504, 5.139, 5.058], [0.469, 8.145, 7.532], [2.834, 2.941, 8.679], [8.943, 1.513, 6.02], [5.404, 9.128, 8.515], [1.557, 2.469, 9.032], [5.106, 0.263, 7.31], [7.353, 0.849, 7.53], [5.827, 2.18, 6.191], [7.109, 0.801, 0.49], [3.71, 8.384, 5.8], [8.927, 1.831, 4.613], [0.006, 0.542, 9.107], [7.792, 4.328, 4.218], [7.633, 5.512, 0.569], [3.097, 1.115, 7.241], [7.647, 4.713, 1.675], [5.65, 3.658, 8.23], [7.757, 3.297, 1.506], [7.766, 7.96, 8.77], [3.984, 0.358, 6.391], [6.643, 2.95, 5.428], [2.049, 0.477, 7.83], [7.761, 2.764, 4.385], [6.164, 1.438, 1.211], [0.496, 3.354, 0.245], [7.001, 3.567, 8.306], [7.734, 7.022, 0.69], [1.717, 8.614, 7.307], [6.629, 6.223, 3.266], [8.713, 2.618, 6.871], [6.823, 2.387, 2.125], [6.208, 0.792, 6.553], [6.942, 2.081, 3.412], [3.585, 2.313, 7.687], [8.45, 1.295, 0.434], [7.697, 4.936, 8.592], [8.41, 0.369, 6.622], [2.428, 7.839, 6.332], [6.855, 9.278, 8.726], [5.616, 6.435, 4.328], [4.891, 2.92, 7.165], [7.383, 5.129, 3.042], [6.56, 4.327, 5.077], [8.708, 2.648, 0.788], [7.715, 2.376, 7.802], [9.072, 8.662, 8.563]], "N": [[3.639, 3.06, 4.741], [4.643, 0.733, 3.438], [8.12, 6.488, 6.049], [3.405, 5.28, 6.79], [1.589, 3.248, 2.93], [2.179, 0.933, 4.524], [1.163, 5.605, 5.129], [0.504, 5.708, 2.482], [1.319, 7.668, 0.824], [3.329, 0.224, 1.1], [6.351, 9.169, 5.439], [4.064, 3.066, 1.874], [3.258, 5.386, 3.407], [2.508, 5.103, 0.942], [7.231, 8.812, 2.921], [0.291, 8.332, 4.586], [4.993, 4.723, 8.947], [2.522, 7.722, 3.271], [3.523, 7.119, 8.808], [5.722, 6.772, 7.155], [4.906, 7.528, 1.728], [9.27, 3.876, 6.643], [1.147, 5.821, 8.055], [0.751, 0.524, 2.399]], "Si": [[5.399, 7.685, 5.692], [8.947, 5.079, 5.417], [8.934, 8.852, 3.129], [4.269, 8.355, 0.333], [3.234, 3.692, 3.245], [6.589, 7.497, 2.032], [1.127, 4.316, 1.679], [4.455, 6.015, 7.933], [6.285, 0.472, 3.857], [2.03, 8.638, 4.732], [1.979, 8.873, 1.831], [1.979, 6.098, 6.546], [7.323, 6.469, 7.565], [2.091, 6.437, 9.359], [4.223, 4.157, 5.875], [8.854, 8.038, 6.016], [1.711, 6.107, 3.614], [9.311, 7.142, 1.717], [4.137, 6.834, 3.129], [3.796, 1.351, 4.807], [4.441, 1.365, 1.831], [0.081, 4.532, 8.224], [3.702, 4.003, 0.459], [1.009, 1.764, 3.589]]}}, "notes_on_the_results": {"known_limit": "A later test found that the cells of amorphous C₅₀N₂₅Si₂₅ at 3.194 g/cm³ (a packing of 103) have partly unmixed. On average, C is 76% of the atoms in a cell's richer half and 19% in the other, where a random mix would give about 58% and 42%. The means over the cells may therefore depend on their size, and needn't be a uniform film's. "}, "run_times": ["melt and quenches on learned NEPs in LAMMPS, and an anneal on PET-MAD-S 1.6, 6 runs (96 atoms): 2,769 to 3,360 s each on 4 vCPUs (Intel Xeon).", "r²SCAN+rVV10 relaxation in VASP, 5 runs (96 atoms): 214 to 599 s each on 16 vCPUs (AMD EPYC, Intel Xeon).", "r²SCAN response to a field in VASP (96 atoms): 1,631 s on 16 vCPUs (AMD EPYC).", "r²SCAN+rVV10 force constants in VASP (96 atoms): 420 s on 16 vCPUs (AMD EPYC).", "r²SCAN+rVV10 elastic constants in VASP, 5 runs (96 atoms): 344 to 931 s each on 16 vCPUs (AMD EPYC, Intel Xeon).", "HSE06 levels in VASP, 3 runs (96 atoms): 81 to 379 s each on 16 vCPUs (AMD EPYC, Intel Xeon).", "r²SCAN optical spectrum in VASP, 3 runs (96 atoms): 154 to 528 s each on 16 vCPUs (AMD EPYC, Intel Xeon).", "r²SCAN response to a field in VASP, with no result, 2 runs: 41 to 1,516 s each on 16 vCPUs (AMD EPYC, Intel Xeon)."]}